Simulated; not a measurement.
{"formula": "BaGdCuO2(BO3)", "space_group": "P4bm", "property": "magnetic ordering temperature, exchange couplings and magnons", "method": {"name": "r²SCAN+U (U = 3 eV on Cu) fit to collinear orders' energies, with a classical Monte Carlo", "program": "The DFT code and UppASD 6.0.2", "known_error": "Our tests had too few crystals with such spins to give its error."}, "notes": ["These values belong to the calculated collinear order, which may well not be the real one, and another order would have others.", "The couplings are from the energies of collinear orders, with the relaxed crystal held. 14 runs were made, in cells of up to 36 atoms. The k-meshes have 18 to 36 points.", "Without a U, this fit gave KCuF₃ five times its measured temperature, so with spins on Cu its temperatures may be far too high.", "The model leaves out anisotropy, which can hold a collinear order against a small gain.", "The Curie–Weiss temperature is much rougher than an ordering temperature, and can have the wrong sign where couplings compete.", "A coupling's neighbours are the number of such pairs that an atom of its first site has, on average.", "With a U the couplings and magnons may still be too strong. Classical spins order too low, which can hide that in the temperature.", "The remaining notes are on the crystal's structure and ground state.", "In our tests on ten oxides and oxychlorides of divalent Cu, the gap in r²SCAN with a U missed measured ones by 0.4 eV on average, and was from 1.0 too narrow to 0.4 too wide.", "r²SCAN+U can choose the wrong magnetic order, or give one to a crystal that really has none."], "caution": "Some of these results are doubtful; see the notes after them.", "values": {"neel_temperature_K": null, "mean_field_temperature_K": null, "curie_weiss_temperature_K": -13, "model_keeps_the_order": false, "magnon_bandwidth_meV": null, "mean_spins_with_what_they_induce_μB": {"Gd": 7.0, "Cu": 0.7}, "chief_couplings": [{"pair": "Gd–Cu", "distance_Å": 3.18, "neighbours": 4, "spins": "half opposed", "J_meV": -4.9}, {"pair": "Gd–Cu", "distance_Å": 6.33, "neighbours": 4, "spins": "half opposed", "J_meV": 4.1}, {"pair": "Gd–Gd", "distance_Å": 3.87, "neighbours": 4, "spins": "opposed", "J_meV": -0.2}, {"pair": "Cu–Cu", "distance_Å": 3.87, "neighbours": 4, "spins": "opposed", "J_meV": -44.1}, {"pair": "Cu–Cu", "distance_Å": 5.48, "neighbours": 4, "spins": "parallel", "J_meV": 0.6}]}, "structure": {"cell": {"a": 5.476, "c": 7.433}, "sites": [["Ba", "2a", 0, 0, 0], ["Gd", "2a", 0, 0, 0.4922], ["Cu", "2b", 0.5, 0, 0.2751], ["B", "2b", 0.5, 0, 0.7532], ["O", "2b", 0.5, 0, 0.9395], ["O", "4c", 0.1567, 0.6567, 0.6643], ["O", "4c", 0.2526, 0.7526, 0.2926]], "relaxed_in": "r²SCAN+U (U = 3 eV on Cu)", "starting_structure": "a calculated one from the Materials Project"}, "ground_state": {"method": "r²SCAN+U", "program": "dft", "energy_above_hull_meV_per_atom": 0, "magnetic_order": "antiferromagnetic", "kind_of_order_is_decided_in_this_method": false}, "notes_on_the_results": {"notes": ["They are fitted to E = −Σ J e·e over pairs of unit vectors, so a positive J favours parallel spins. There are 7 couplings, out to 6.4 Å, which take in those of longer bonds. Of the couplings, 2 are too small to tell from none, and taken as none. The fit has no separate term for one bond within that reach, at 6.33 Å, so its coupling is either missing or taken in by others. The fit misses the energies by 0.00 meV per spin, where those energies span 90 meV per spin.", "All of one atom's couplings add up to: Gd +0.82, Cu +179 meV. In such a sum each counts as positive where it favours this order. In the model, parallel spins lie 90 meV per spin above this order, with the structure held.", "Cooled in UppASD, the model ends in a spiral or canted state, 0.38 meV per spin below this order. That gain is 0.8% of the cooled state's energy. In that state the Gd–Cu pairs at 3.18 Å that are parallel in this order have a mean cosine of −0.03, and the Gd–Cu pairs at 3.18 Å that are opposed in this order have a mean cosine of −0.05.", "In a classical Monte Carlo (UppASD) it is disordered even at a twenty-fifth of the 692 K of mean field, so no ordering temperature or magnons are given.", "With the same couplings, quantum spins that all had one S would have mean-field and Curie–Weiss temperatures (S + 1)/S times as large as these classical ones. But the model's moments differ in size, and if the real spins do too, no such factor holds.", "The remaining notes are on the crystal's structure and ground state.", "The magnetic order is undecided, since the lowest states are too close to rank with confidence."]}, "run_times": {"this_property": ["r²SCAN+U single point, 10 runs (spin-polarised): from 17 s (18 atoms, 36 k-points) to 92 s (36 atoms, 3×3×3 k-mesh) on 4 vCPUs (Intel Xeon), summing to 7.3 min.", "r²SCAN+U single point, 4 runs (36 atoms, spin-polarised): from 14 s to 54 s (both of those: 3×3×3 k-mesh) on 16 vCPUs, summing to 2.5 min.", "UppASD, classical Heisenberg Monte Carlo temperature scan with the model's ground state (4 spins and 28 couplings per cell, supercells of some thousands of spins): 49 s on 16 vCPUs (AMD EPYC).", "Together these used 83 vCPU-minutes."]}}